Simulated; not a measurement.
{"formula": "LiZnPO4·H2O", "space_group": "Pna2_1", "property": "large polarons", "method": {"name": "r²SCAN, by Fröhlich's model and Feynman's solution of it, from the band masses, the Born charges and the vibrations at Γ", "program": "dft", "known_error": "In our tests on six simple semiconductors and halides, the electrons' coupling lay within 20% of the value that follows from measurements in five (listed by Devreese, arXiv:cond-mat/0004497) and was half of it in CuCl (whose measured phonon we took from memory), and holes, edges of d or f bands and compounds of Pb, Bi or Po weren't tested."}, "notes": ["Masses are in electron masses, at the polar phonons' energy from each band edge, and α is the Fröhlich coupling. The model leaves out short-range forces, which can trap a carrier whatever its α.", "Here k is in the reciprocal vectors of the cell that is given.", "The remaining notes are on the crystal's structure and ground state.", "The gap in r²SCAN is typically 20 to 30% too narrow, by our tests."], "values": {"electron_frohlich_coupling": 2.49, "electron_polaron_binding_meV": 169, "electron_polaron_mass_m_e": 0.9, "hole_frohlich_coupling": 9.62, "hole_polaron_binding_meV": null, "hole_polaron_mass_m_e": null, "mean_longitudinal_polar_phonon_meV": 66}, "structure": {"cell": {"a": 10.789, "b": 7.946, "c": 4.978}, "sites": [["Li", "4a", 0.1906, 0.1881, 0], ["Zn", "4a", 0.1237, 0.3786, 0.4998], ["H", "4a", -0.0168, 1.0039, 0.6118], ["H", "4a", 0.025, 0.8228, 0.5804], ["P", "4a", 0.1636, 0.5942, 0.9964], ["O", "4a", 0.0221, 0.0904, 0.9874], ["O", "4a", 0.0436, 0.6866, 0.9199], ["O", "4a", 0.1613, 0.4142, 0.8773], ["O", "4a", 0.1788, 0.5794, 0.3039], ["O", "4a", 0.2263, 0.1917, 0.3777]], "relaxed_in": "r²SCAN", "starting_structure": "a calculated one from the Materials Project"}, "ground_state": {"method": "r²SCAN", "program": "dft", "energy_above_hull_meV_per_atom": 11, "magnetic_order": "none"}, "notes_on_the_results": {"notes": ["ε∞ is 2.46 and ε₀ is 5.37, and 1/ε∞ − 1/ε₀, as a mean over directions, is 0.221. The longitudinal polar modes that screen most lie between 23 and 141 meV. One mean stands for them only roughly.", "Electrons, at Γ: the conductivity mass is 0.54, and α uses ⟨√m⟩² = 0.53. Summed over the polar modes, α is 2.49, and with a mean phonon of 66 meV the length √(ħ/2mω) is 10.4 Å. The polaron is bound by 169 meV, and its mass is 0.90.", "Holes, at the zone-boundary point k = (0, 0.5, 0): the conductivity mass is 11, and α uses ⟨√m⟩² = 7.9, over 2 bands. Summed over the polar modes, α is 9.62, and with a mean phonon of 66 meV the length √(ħ/2mω) is 2.7 Å. The polaron is bound by 833 meV, and its mass is 1100. The bands' mixing, which is left out, would make the polaron heavier. By direction and band, the masses run from about 3.7 to 16 or more, so one mass stands for them only roughly. The polaron's binding and mass count as no value, since so strongly coupled a carrier may well trap itself and hop, which a large polaron's model doesn't describe. Many carriers would lie further from the edge than the band was followed, so the conductivity mass and the polaron's mass are rough.", "Each band within 0.12 eV of an edge is calculated out to 0.4 Å⁻¹ from it, and interpolated smoothly between the calculated directions. The conductivity mass is from the carriers' mean squared speed in those bands, by Boltzmann's weights. Their kT is set to two fifths of the phonons' energy, so that a parabolic band's current would be carried at that energy.", "For the coupling and the range of masses, a band is taken as a parabola in each direction, which understates α and the polaron's mass where it flattens further out. Where it doesn't reach the phonons' energy, the parabola is fitted where it comes nearest to that, and is rough. In the coupling, a split-off band counts by its Boltzmann factor at 300 K, or is left out if it's over 0.04 eV away and flat in some direction. A polaron's mass is the conductivity mass times the factor that Feynman's whole solution gives for the ellipsoid that best fits its band.", "The remaining notes are on the crystal's structure and ground state.", "Another structure of this formula, a measured one (COD 7028168) in space group Pca2_1, lies 5 meV per atom below the crystal."]}, "run_times": {"this_property": ["r²SCAN DFPT Γ-point phonons, permittivity and Born charges with their ground state (40 atoms, 45 k-points, further k-points of its own for the field's response): 7.8 min on 16 vCPUs (Intel Xeon).", "r²SCAN single point with band energies, 2 runs (40 atoms, 45 k-points, bands at 56 k-points): 26 to 30 s each on 16 vCPUs (AMD EPYC).", "Together these used 2.3 vCPU-hours."]}}